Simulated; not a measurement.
{"formula": "Rb3WO3F3", "space_group": "R3", "property": "relaxed structure and formation energy", "method": {"name": "r²SCAN", "program": "dft", "known_error": "On oxides and halides in our tests, it missed measured formation enthalpies by 0.07 eV per atom and volumes by 1% on average. Its competing phases and elements may have used any of our builds. Put on one zero, their energies agreed within 0.13 meV per atom in nine of ten, but about one magnetic run in fifty ended in another state."}, "notes": ["A learned potential took the relaxation's first steps, and DFT finished it. No distortion of lower symmetry was looked for, except any that an order of spins or orbitals brings, so the crystal may be unstable against one.", "The values with spin–orbit coupling rest on a further run, with no atom moved. All the others leave it out.", "The hull is built from a list of measured and predicted phases of these elements, in the same method. Most of those were relaxed by a learned potential and then loosely by DFT, which in a few left the potential's cell as it was.", "In our tests the cohesive energies of 22 transition metals missed by 0.4 eV per atom on average, and a compound carries its elements' errors in proportion.", "A label such as Rb1 counts that element's sites, in the structure's order.", "The formation energy is relative to bcc Rb, bcc W, O₂ molecules and F₂ molecules.", "Our list of phases has no other structure of this formula, so none was compared.", "In a wide-gap oxide of Ti, V, Nb, Ta, Mo or W, the gap in r²SCAN is typically 0 to 15% below the measured edge of absorption, by our tests."], "values": {"formation_energy_eV_per_atom": -2.742, "energy_above_hull_meV_per_atom": 0, "cohesive_energy_eV_per_atom": 4.88, "band_gap_eV": 5.02, "gap_is_direct": true, "least_direct_gap_eV": 5.02, "density_g_per_cm3": 4.76, "volume_Å3_per_atom": 19.04, "magnetic_order": "none", "formation_energy_with_spin_orbit_eV_per_atom": -2.736, "band_gap_with_spin_orbit_eV": 4.93, "least_direct_gap_with_spin_orbit_eV": 4.93, "dimensions_of_bonding": 3, "is_polar": true, "nearest_neighbours_Å": {"W–O": 1.78, "W–F": 2.09, "Rb–F": 2.7}, "neighbours": {"Rb1": "3 F at 2.85 Å and 6 O (3 at 3.09 and 3 at 3.48 Å)", "Rb2": "3 F at 2.70 Å and 3 O at 2.79 Å [RbF₃O₃ octahedron, angles 87 to 98°]", "Rb3": "6 F (3 at 2.89 and 3 at 3.62 Å) and 3 O at 2.90 Å [3 more O at 3.70 Å]", "W": "3 O at 1.78 Å and 3 F at 2.09 Å [WO₃F₃ octahedron, uneven bonds, angles 77 to 102°]", "O": "1 W at 1.78 Å and 4 Rb (3 at 2.79 to 3.09 and 1 at 3.48 Å)", "F": "1 W at 2.09 Å and 5 Rb (3 at 2.70 to 2.89 and 2 at 3.62 to 3.70 Å)"}, "shortest_distances_of_other_pairs_Å": {"Rb–Rb": 3.8, "Rb–W": 3.88}, "lowest_mixture_of_other_formulas": [{"formula": "Rb2WO2F4", "space_group": "Ama2", "share_of_atoms": 0.45, "formation_energy_eV_per_atom": -2.891, "structure_is_by_analogy": true}, {"formula": "Rb2WO4", "space_group": "C2/m", "share_of_atoms": 0.35, "formation_energy_eV_per_atom": -2.364, "structure_is_from": "the Materials Project"}, {"formula": "RbF", "space_group": "Fm-3m", "share_of_atoms": 0.2, "formation_energy_eV_per_atom": -2.87, "structure_is_from": "the Materials Project"}], "energy_above_that_mixture_meV_per_atom": -39}, "structure": {"cell": {"a": 6.483, "c": 15.691}, "sites": [["Rb", "3a", 0, 0, 0], ["Rb", "3a", 0, 0, 0.2422], ["Rb", "3a", 0, 0, 0.5022], ["W", "3a", 0, 0, 0.7527], ["O", "9b", 0.0588, 0.4666, 0.4693], ["F", "9b", 0.1397, 0.7283, 0.3265]], "relaxed_in": "r²SCAN", "before_relaxation": {"source": "a calculated one from the Open Quantum Materials Database", "space_group": "R3", "cell": {"a": 6.383, "c": 15.505}, "sites": [["Rb", "3a", 0, 0, 0], ["Rb", "3a", 0, 0, 0.2416], ["Rb", "3a", 0, 0, 0.5012], ["W", "3a", 0, 0, 0.7524], ["O", "9b", 0.0529, 0.4586, 0.47], ["F", "9b", 0.1331, 0.7275, 0.3249]]}}, "notes_on_the_results": {"notes": ["The relaxed crystal is itself among the listed phases, one from OQMD.", "No moments survive from a start with parallel spins.", "The band gap is direct, at the zone-boundary point k = (0, 0, 1.5). The valence bands are as high at Γ, to within 0.01 eV. Here k is in the reciprocal axes of the conventional cell."]}, "run_times": {"relaxation_and_ground_state": ["The learned potential PET-MAD, first guess at the structure, which DFT may not use (10 atoms): 17 s on 4 vCPUs (AMD EPYC).", "r²SCAN single point, 3 runs (10 atoms): from 7 s (3×3×3 k-mesh) to 27 s (6×6×6 k-mesh) on 4 vCPUs (Intel Xeon), summing to 49 s.", "r²SCAN relaxation (10 atoms, 4×4×4 k-mesh, 6 steps): 17 s on 4 vCPUs (Intel Xeon).", "r²SCAN single point with band energies, 2 runs (10 atoms, 4×4×4 k-mesh): 13 s (bands at 14 k-points) and 27 s (bands at 80 k-points) on 4 vCPUs (Intel Xeon).", "r²SCAN+SOC single point with band energies (10 atoms, 3×3×3 k-mesh, bands at 8 k-points): 20 s on 4 vCPUs (Intel Xeon).", "Together these used 9.5 vCPU-minutes."]}}